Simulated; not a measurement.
{"formula": "RhPtIn", "space_group": "P6_3/mmc", "property": "electric field gradients and quadrupole couplings", "method": {"name": "r²SCAN", "program": "dft", "known_error": "These runs use's own PAW data, which differ from the ground state's."}, "notes": ["The gradients are for atoms at rest. Vzz is the tensor's principal value of largest size. A coupling is the size of eQVzz/h, for the isotope's tabulated quadrupole moment Q (Stone, IAEA, INDC(NDS)-0833, 2021).", "Spin–orbit coupling is left out, which can move the gradients at and beside Pt and In. In our tests it moved some heavy elements' by next to nothing, and Bi's in Bi₂Se₃ by over half.", "We haven't compared a gradient at Pt with measurement, so the known error doesn't cover it."], "caution": "Some of these results are doubtful; see the notes after them.", "structure": {"cell": {"a": 4.546, "c": 5.448}, "sites": [["Rh", "2c", "1/3", "2/3", 0.25], ["Pt", "2a", 0, 0, 0], ["In", "2d", "1/3", "2/3", 0.75]], "relaxed_in": "r²SCAN", "starting_structure": "a calculated one from the Alexandria database"}, "values": {"sites": {"Rh": {"Vzz_1e21_V_per_m2": 5.34, "asymmetry": 0.0}, "Pt": {"Vzz_1e21_V_per_m2": -4.68, "asymmetry": 0.0, "Vzz_axis": "along c (towards a neighbouring Pt)"}, "In": {"Vzz_1e21_V_per_m2": 3.84, "asymmetry": 0.0, "isotope": "115In", "quadrupole_coupling_size_MHz": 71.7, "highest_NQR_line_MHz": 12.0}}}, "ground_state": {"method": "r²SCAN", "program": "dft", "energy_above_hull_meV_per_atom": 105, "magnetic_order": "none"}, "notes_on_the_results": {"notes": ["At Pt, a coarser mesh of k-points changes the gradient by 9%.", "By Löwdin's projections in the DFT code, Pt's d orbitals hold 9.06 electrons, and dxy + dx²−y² − (dxz + dyz)/2 − dz² is +0.12, with z along the axis of Vzz. These counts move charge from anions to cations, so they compare only between sites with like neighbours, and to about 0.03 electron. A positive imbalance makes Vzz more positive, but uneven p orbitals, which aren't counted, often outweigh it.", "The gradient at Pt is what is left of large parts that cancel.", "At Rh and In, a coarser mesh of k-points may change the gradient by up to a quarter, or by 0.04 × 10²¹ V/m² where it is small."]}, "run_times": {"this_property": ["r²SCAN single point with electric field gradients (6 atoms, 4,860 k-points): 22 s on 4 vCPUs (Intel Xeon).", "r²SCAN single point with electric field gradients on a coarser k-mesh as a check (6 atoms, 2,352 k-points): 24 s on 4 vCPUs (Intel Xeon).", "r²SCAN single point (6 atoms, 1,089 k-points): 13 s on 4 vCPUs (AMD EPYC).", "Together these used 3.9 vCPU-minutes."]}}